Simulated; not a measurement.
{"material": "amorphous SiO₂/largely crystalline HfO₂ with an oxide layer of 75% Mg and 25% Ca", "family": "dipole layers between amorphous silica and largely crystalline hafnia", "design": {"dopant": "Mg", "codopant": "Ca", "share": 25}, "added_cations_1e14_per_cm2": {"Ca": 1.81, "Mg": 5.44}, "method": "Learned potentials made this structure. NEP89 quenched the two films, and PET-MAD relaxed them, and then, with every mass set to 25 u, melted the middle of the stack at 5000 K, held it at 3200 K for 4.5 ps, cooled it to 1400 K in 9 ps and then to 100 K, and relaxed it. r²SCAN at 500 eV (PAW, Γ point, dipole correction) then relaxed it for up to 12 steps, towards 0.12 eV/Å. Atoms tagged 0 stayed where the potentials put them, and those tagged 2 moved as one body. The undoped stacks' and crystalline oxides' values were calculated beforehand in the DFT code, with the same PAW files. A threshold shift is the vacuum step of a blank, which is the same stack with a layer of HfO₂, less this stack's.", "check_against_measurements": "This method missed its check: for six elements, differences between mean shifts were 0.32 V off, where 0.25 was allowed and predicting no change gives 0.44. That supports a large change's direction, and not its size. The other quantities are unchecked. No measured shift was compared for Ca.", "limits": "There is no silicon channel, gate metal or fixed charge, and the layer was put at the interface by hand. The potentials have no explicit long-range electrostatics. PET-MAD's energies favour large dipoles more than r²SCAN's do, so it probably exaggerates differences between layers. The slab's free faces can set its gap. The melt's height is fixed by an assumed volume for each oxide, which the added thickness mostly repeats.", "note": "This is one small glass. Its step scatters from glass to glass by 0.6 to 1.2 V, depending on the layer, so only the mean of many is a prediction. A state's shares are as the DFT code divides it among the atoms, and another division would give other shares.", "zero_of_the_shifts": "The blank only adds HfO₂ to HfO₂, which should shift nothing, yet its vacuum step lies 0.26 ± 0.05 V from that of the stack with no layer, for an unknown cause. So the zero of these shifts is unsure by about that much, and those from the blank were mostly more negative than the measured ones.", "threshold_shift_of_all_cells_V": {"mean": -0.391, "standard_error": 0.074, "cells": 128, "mean_from_the_stack_with_no_layer": -0.126}, "r2SCAN": {"vacuum_step_hafnia_less_silica_eV": -2.116, "slab_gap_eV": 3.957, "highest_filled_state_shares": {"O": 0.95, "Si": 0.03, "Hf": 0.0, "Mg": 0.02, "Ca": 0.0}, "lowest_empty_state_shares": {"O": 0.46, "Si": 0.01, "Hf": 0.48, "Mg": 0.03, "Ca": 0.02}, "threshold_shift_V": -0.27, "largest_force_left_eV_per_angstrom": 0.055, "dopants": {"Ca": {"effective_coordination_number": 3.93, "oxygen_bond_angstrom": 2.377, "share_of_its_oxygens_on_Si": 0.5, "share_of_its_oxygens_on_Hf": 0.5}, "Mg": {"effective_coordination_number": 4.06, "oxygen_bond_angstrom": 2.004, "share_of_its_oxygens_on_Si": 0.55, "share_of_its_oxygens_on_Hf": 0.6}}, "Si_O_Si_bridges": 39, "oxygens_on_one_Si": 18, "O_O_bonds": 0}, "structure_from_the_learned_potentials": {"cell_angstrom": [10.5, 10.5, 28.0], "elements": "O Si Si Si O O O Si O O O Si Si O Si O Si Si Si O Si O O Si O O O Si Si O O O O O Si O O Si O O Si O O O O Si O O Si O O O O Si O Si O O O Si Si O O Si O O O O O O O O Hf O O Hf O O O O Hf O O Hf Hf O Hf O O O Hf O Hf O O O O O Hf O Hf O O O Hf O O Hf O O Hf Hf O O Hf O O O O Hf Hf O O O O Hf O Hf O O Hf O O O Hf O O O Hf O Hf O O Hf O O O Mg Mg O Mg O O O Ca O Mg Ca Mg Mg", "tags": "1110001111100100011011100101100111000101100000110010101100000111001000012121221112122112221111122121211122121111212222112211112222121122222211211111111111111111", "positions_angstrom": [[5.544, 3.019, 11.915], [8.405, 4.403, 10.185], [6.725, 6.939, 8.965], [1.159, 3.825, 5.831], [6.919, 7.622, 5.847], [6.469, 1.469, 6.069], [10.027, 4.411, 9.837], [2.321, 3.477, 13.261], [6.176, 8.802, 12.371], [7.446, 0.879, 11.082], [4.401, 6.837, 12.367], [8.874, 3.632, 6.157], [10.361, 4.846, 8.332], [4.913, 0.837, 13.414], [3.841, 4.795, 5.635], [1.033, 4.197, 7.418], [7.846, 0.888, 6.746], [8.243, 1.325, 9.76], [3.397, 10.259, 10.033], [4.77, 3.497, 5.236], [2.55, 6.726, 16.13], [9.816, 0.864, 9.904], [8.346, 5.272, 14.438], [8.081, 8.376, 6.731], [1.217, 0.791, 8.068], [2.839, 2.902, 11.844], [1.856, 8.238, 7.249], [3.844, 0.982, 14.602], [0.514, 10.483, 9.271], [8.982, 2.022, 6.45], [10.392, 9.069, 8.701], [8.269, 4.608, 11.768], [5.933, 7.374, 10.287], [4.107, 6.545, 16.71], [2.26, 1.358, 6.965], [3.602, 4.779, 7.234], [3.718, 9.927, 8.459], [7.392, 8.768, 13.416], [2.317, 4.683, 5.043], [0.758, 3.693, 13.357], [4.207, 2.683, 11.015], [7.567, 8.204, 8.29], [1.594, 2.268, 5.817], [10.159, 4.002, 5.205], [4.715, 6.122, 5.314], [6.066, 3.047, 6.119], [2.426, 7.749, 14.924], [7.977, 2.934, 9.651], [0.318, 7.854, 7.724], [0.245, 6.421, 8.498], [1.778, 10.262, 10.281], [8.157, 9.908, 6.19], [2.939, 2.384, 14.462], [4.162, 3.597, 8.177], [7.694, 10.324, 13.745], [5.062, 8.011, 11.5], [7.372, 3.883, 5.595], [3.384, 2.216, 7.778], [7.768, 0.681, 8.331], [3.17, 9.232, 7.082], [5.41, 7.195, 6.323], [4.152, 3.763, 9.773], [7.598, 5.636, 9.431], [10.24, 8.03, 13.37], [5.585, 6.609, 7.838], [2.811, 0.039, 6.189], [4.138, 1.157, 10.432], [9.612, 7.793, 6.604], [8.996, 4.578, 7.479], [4.389, 8.449, 6.392], [5.712, 3.369, 7.691], [3.978, 9.07, 10.95], [4.169, 10.47, 22.528], [8.714, 8.049, 12.75], [5.642, 10.471, 21.144], [2.94, 10.388, 18.822], [2.877, 8.728, 22.901], [8.162, 6.97, 20.949], [7.186, 0.284, 17.044], [6.939, 1.814, 19.242], [0.52, 1.667, 17.451], [8.165, 3.47, 20.95], [0.515, 6.69, 12.88], [4.17, 3.471, 22.531], [6.754, 5.224, 21.435], [4.183, 8.84, 18.327], [0.439, 5.174, 17.591], [5.637, 6.972, 21.141], [0.07, 1.72, 22.952], [0.07, 8.722, 22.954], [6.685, 1.452, 12.835], [9.536, 5.106, 19.168], [8.424, 3.443, 18.832], [9.464, 1.536, 18.714], [1.759, 5.122, 19.209], [2.916, 10.472, 20.943], [5.317, 8.72, 22.957], [1.881, 8.747, 19.432], [9.422, 3.47, 22.532], [4.275, 5.337, 19.067], [1.503, 5.225, 21.429], [1.728, 1.729, 19.29], [1.854, 3.228, 17.268], [9.504, 6.426, 17.106], [1.507, 1.723, 21.428], [0.386, 6.974, 21.139], [6.925, 6.832, 17.258], [6.757, 1.721, 21.437], [4.25, 1.6, 18.74], [9.354, 8.801, 18.459], [5.778, 1.868, 17.455], [8.401, 7.023, 18.744], [5.642, 3.472, 21.144], [6.982, 5.131, 19.276], [1.506, 8.723, 21.427], [0.391, 10.473, 21.138], [0.068, 5.222, 22.954], [5.315, 5.222, 22.957], [6.98, 8.025, 14.787], [3.125, 3.443, 18.847], [9.419, 6.972, 22.531], [8.168, 10.465, 20.951], [6.968, 8.714, 19.316], [1.77, 0.034, 17.209], [4.505, 3.63, 17.11], [8.176, 10.298, 18.834], [2.914, 3.473, 20.947], [9.424, 10.469, 22.53], [8.128, 5.224, 22.905], [8.13, 1.723, 22.906], [1.056, 9.591, 15.225], [2.874, 5.227, 22.9], [2.773, 10.322, 14.626], [7.058, 3.578, 17.185], [6.755, 8.722, 21.434], [2.91, 6.981, 20.945], [0.389, 3.474, 21.139], [2.878, 1.724, 22.9], [4.166, 6.973, 22.529], [5.318, 1.721, 22.957], [3.138, 7.18, 18.887], [4.707, 0.979, 15.999], [8.128, 8.721, 22.907], [5.711, 5.262, 17.697], [10.225, 0.633, 15.83], [1.77, 5.328, 15.913], [9.763, 3.49, 17.041], [2.592, 6.593, 13.209], [3.064, 3.887, 15.725], [7.561, 2.299, 14.449], [9.833, 5.001, 13.026], [10.035, 8.089, 15.024], [0.601, 9.402, 13.27], [3.197, 4.759, 13.781], [6.337, 5.173, 12.807], [1.715, 7.174, 17.467], [8.35, 3.722, 15.54], [5.704, 8.682, 16.588], [8.321, 0.642, 15.355], [8.459, 6.903, 15.527]]}, "structure_after_r2SCAN": {"cell_angstrom": [10.5, 10.5, 28.0], "elements": "O Si Si Si O O O Si O O O Si Si O Si O Si Si Si O Si O O Si O O O Si Si O O O O O Si O O Si O O Si O O O O Si O O Si O O O O Si O Si O O O Si Si O O Si O O O O O O O O Hf O O Hf O O O O Hf O O Hf Hf O Hf O O O Hf O Hf O O O O O Hf O Hf O O O Hf O O Hf O O Hf Hf O O Hf O O O O Hf Hf O O O O Hf O Hf O O Hf O O O Hf O O O Hf O Hf O O Hf O O O Mg Mg O Mg O O O Ca O Mg Ca Mg Mg", "tags": "1110001111100100011011100101100111000101100000110010101100000111001000012121221112122112221111122121211122121111212222112211112222121122222211211111111111111111", "positions_angstrom": [[5.42, 2.947, 11.947], [8.382, 4.383, 10.136], [6.721, 6.939, 8.959], [1.159, 3.825, 5.831], [6.919, 7.622, 5.847], [6.469, 1.469, 6.069], [10.011, 4.406, 9.834], [2.119, 3.34, 13.179], [5.925, 8.716, 12.386], [7.385, 0.87, 11.058], [4.212, 6.7, 12.26], [8.874, 3.632, 6.157], [10.361, 4.846, 8.332], [4.68, 0.674, 13.348], [3.841, 4.795, 5.635], [1.033, 4.197, 7.418], [7.846, 0.888, 6.746], [8.221, 1.318, 9.756], [3.346, 10.226, 10.019], [4.77, 3.497, 5.236], [2.073, 6.467, 16.033], [9.796, 0.872, 9.914], [8.059, 5.082, 14.371], [8.081, 8.376, 6.731], [1.217, 0.791, 8.068], [2.718, 2.858, 11.764], [1.856, 8.238, 7.249], [3.563, 0.799, 14.492], [0.488, 10.494, 9.265], [8.982, 2.022, 6.45], [10.392, 9.069, 8.701], [8.18, 4.537, 11.714], [5.897, 7.308, 10.294], [3.597, 6.162, 16.65], [2.26, 1.358, 6.965], [3.602, 4.779, 7.234], [3.718, 9.927, 8.459], [7.159, 8.627, 13.397], [2.317, 4.683, 5.043], [0.548, 3.453, 13.252], [4.118, 2.641, 10.995], [7.567, 8.204, 8.29], [1.594, 2.268, 5.817], [10.159, 4.002, 5.205], [4.715, 6.122, 5.314], [6.066, 3.047, 6.119], [2.099, 7.571, 14.887], [7.957, 2.919, 9.606], [0.318, 7.854, 7.724], [0.245, 6.421, 8.498], [1.74, 10.272, 10.287], [8.157, 9.908, 6.19], [2.755, 2.255, 14.376], [4.162, 3.597, 8.177], [7.526, 10.169, 13.674], [4.904, 7.892, 11.439], [7.372, 3.883, 5.595], [3.384, 2.216, 7.778], [7.768, 0.681, 8.331], [3.17, 9.232, 7.082], [5.41, 7.195, 6.323], [4.128, 3.742, 9.778], [7.601, 5.641, 9.407], [9.966, 7.817, 13.29], [5.585, 6.609, 7.838], [2.811, 0.039, 6.189], [4.116, 1.103, 10.45], [9.612, 7.793, 6.604], [8.996, 4.578, 7.479], [4.389, 8.449, 6.392], [5.712, 3.369, 7.691], [3.853, 8.966, 10.881], [3.734, 10.184, 22.453], [8.415, 7.808, 12.719], [5.206, 10.185, 21.068], [2.534, 10.086, 18.74], [2.441, 8.441, 22.826], [7.726, 6.683, 20.874], [6.807, 0.024, 16.98], [6.519, 1.54, 19.175], [0.13, 1.425, 17.38], [7.73, 3.184, 20.875], [0.277, 6.5, 12.816], [3.734, 3.184, 22.456], [6.318, 4.937, 21.36], [3.744, 8.535, 18.22], [0.006, 4.939, 17.536], [5.201, 6.685, 21.066], [-0.365, 1.434, 22.876], [-0.366, 8.435, 22.879], [6.469, 1.286, 12.778], [9.108, 4.838, 19.112], [8.008, 3.175, 18.765], [9.054, 1.261, 18.629], [1.337, 4.867, 19.137], [2.481, 10.185, 20.868], [4.882, 8.433, 22.881], [1.461, 8.462, 19.351], [8.986, 3.184, 22.456], [3.857, 5.045, 19.033], [1.068, 4.939, 21.354], [1.308, 1.449, 19.21], [1.454, 3.0, 17.193], [9.046, 6.168, 17.054], [1.071, 1.436, 21.353], [-0.05, 6.688, 21.063], [6.444, 6.577, 17.203], [6.321, 1.434, 21.361], [3.834, 1.307, 18.664], [8.931, 8.518, 18.414], [5.372, 1.604, 17.389], [7.932, 6.758, 18.675], [5.206, 3.185, 21.069], [6.554, 4.854, 19.211], [1.07, 8.437, 21.352], [-0.045, 10.186, 21.063], [-0.367, 4.936, 22.879], [4.879, 4.936, 22.882], [6.732, 7.913, 14.782], [2.713, 3.154, 18.777], [8.984, 6.685, 22.456], [7.732, 10.178, 20.876], [6.536, 8.453, 19.233], [1.412, -0.207, 17.11], [4.098, 3.339, 17.07], [7.776, 10.028, 18.769], [2.479, 3.187, 20.872], [8.989, 10.182, 22.455], [7.692, 4.937, 22.83], [7.695, 1.437, 22.831], [0.748, 9.423, 15.11], [2.439, 4.941, 22.825], [2.42, 10.204, 14.454], [6.651, 3.324, 17.12], [6.32, 8.435, 21.359], [2.474, 6.694, 20.87], [-0.046, 3.187, 21.064], [2.442, 1.438, 22.825], [3.731, 6.686, 22.454], [4.883, 1.434, 22.882], [2.687, 6.875, 18.798], [4.359, 0.676, 15.927], [7.692, 8.434, 22.832], [5.277, 4.99, 17.644], [9.884, 0.428, 15.751], [1.231, 5.105, 15.775], [9.355, 3.235, 16.992], [2.381, 6.477, 13.103], [2.655, 3.732, 15.679], [7.238, 2.116, 14.427], [9.66, 4.796, 13.018], [9.772, 7.872, 14.951], [0.28, 9.207, 13.161], [2.894, 4.658, 13.767], [6.264, 5.086, 12.688], [1.251, 6.904, 17.384], [7.963, 3.553, 15.501], [5.349, 8.492, 16.53], [7.98, 0.465, 15.339], [8.177, 6.725, 15.425]]}, "run_times": ["melt and quench of 2 cells with the learned potential PET-MAD, 64 runs (160 atoms): 2,763 to 6,867 s each on 4 vCPUs (AMD EPYC).", "r²SCAN relaxation, 128 runs (160 atoms): 96 to 1,149 s each on 16 vCPUs (AMD EPYC, Intel Xeon).", "HSE06 single point, 4 runs (160 atoms): 396 to 776 s each on 16 vCPUs (AMD EPYC, Intel Xeon)."]}